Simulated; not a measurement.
{"formula": "Ba3Fe2TiO9", "space_group": "P-3m1", "property": "electric field gradients and quadrupole couplings", "method": {"name": "r²SCAN+U (U = 2.5 eV on Fe and 1.4 eV on Ti)", "program": "dft", "known_error": "In our tests on 74 crystals, none a known magnet or with a U, 83 quadrupole couplings lay typically 10% from the measured ones, but small ones can be far off, and in four salts with nearly degenerate d orbitals Fe's Mössbauer splittings were mostly 1.6 to 3 times too large."}, "notes": ["The gradients are for atoms at rest. Vzz is the tensor's principal value of largest size. A coupling is the size of eQVzz/h, for the isotope's tabulated quadrupole moment Q (Stone, IAEA, INDC(NDS)-0833, 2021). A site's number counts its element's sites in the structure's order.", "The gradients are those of the magnetic state, whose order, uneven filling of the orbitals or slight distortion can give a site a gradient or an asymmetry that the structure's symmetry forbids. Where it makes a site's atoms differ, the largest is given. An NQR line leaves out the hyperfine field of that order, which would split it.", "The remaining notes are on the crystal's structure and ground state.", "In our tests on oxides, the gap in r²SCAN with a U missed measured ones by 0.5 eV on average, and was about as often too wide as too narrow.", "r²SCAN+U can choose the wrong magnetic order, or give one to a crystal that really has none."], "structure": {"cell": {"a": 5.699, "c": 13.916}, "sites": [["Ba", "2c", 0, 0, 0.2451], ["Ba", "2d", "1/3", "2/3", 0.0888], ["Ba", "2d", "1/3", "2/3", 0.4049], ["Fe", "1a", 0, 0, 0], ["Fe", "1b", 0, 0, 0.5], ["Fe", "2d", "1/3", "2/3", 0.8442], ["Ti", "2d", "1/3", "2/3", 0.6506], ["O", "6i", 0.1709, 0.8291, 0.9185], ["O", "6i", 0.1684, 0.8316, 0.5841], ["O", "6i", 0.4801, 0.5199, 0.7571]], "relaxed_in": "r²SCAN+U (U = 2.5 eV on Fe and 1.4 eV on Ti)", "starting_structure": "a calculated one from the Materials Project"}, "values": {"sites": {"Ba1": {"Vzz_1e21_V_per_m2": 0.86, "asymmetry": 0.0, "isotope": "137Ba", "quadrupole_coupling_size_MHz": 4.89, "highest_NQR_line_MHz": 2.45}, "Ba2": {"Vzz_1e21_V_per_m2": 1.15, "asymmetry": 0.0, "isotope": "137Ba", "quadrupole_coupling_size_MHz": 6.58, "highest_NQR_line_MHz": 3.29}, "Ba3": {"Vzz_1e21_V_per_m2": 7.65, "asymmetry": 0.0, "isotope": "137Ba", "quadrupole_coupling_size_MHz": 43.6, "highest_NQR_line_MHz": 21.8}, "Fe1": {"Vzz_1e21_V_per_m2": 1.21, "asymmetry": 0.0}, "Fe2": {"Vzz_1e21_V_per_m2": 0.129, "asymmetry": 0.0}, "Fe3": {"Vzz_1e21_V_per_m2": -0.64, "asymmetry": 0.0}, "Ti": {"Vzz_1e21_V_per_m2": 0.165, "asymmetry": 0.0, "Vzz_axis": "along c", "isotope": "49Ti", "quadrupole_coupling_size_MHz": 0.983, "highest_NQR_line_MHz": 0.211}, "O1": {"Vzz_1e21_V_per_m2": 12.4, "asymmetry": 0.0, "isotope": "17O", "quadrupole_coupling_size_MHz": 7.67, "highest_NQR_line_MHz": 2.3}, "O2": {"Vzz_1e21_V_per_m2": 2.7, "asymmetry": 0.19, "isotope": "17O", "quadrupole_coupling_size_MHz": 1.67, "highest_NQR_line_MHz": 0.497}, "O3": {"Vzz_1e21_V_per_m2": 11.2, "asymmetry": 0.35, "isotope": "17O", "quadrupole_coupling_size_MHz": 6.96, "highest_NQR_line_MHz": 2.04}}}, "ground_state": {"method": "r²SCAN+U", "program": "dft", "energy_above_hull_meV_per_atom": 15, "magnetic_order": "ferrimagnetic"}, "notes_on_the_results": {"notes": ["The remaining notes are on the crystal's structure and ground state.", "Another structure of this formula, one from the Materials Project in space group P6_3mc, lies 5 meV per atom below the crystal."]}, "run_times": {"this_property": ["r²SCAN+U single point with electric field gradients (30 atoms, 144 k-points, spin-polarised): 26 s on 16 vCPUs (AMD EPYC)."]}}